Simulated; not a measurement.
{"formula": "LaTi2Al20", "space_group": "Fd-3m", "property": "vacancy", "of": {"defect": "Al vacancy", "site": ["Al", "16c", 0, 0, 0], "charge": 0}, "method": {"name": "r²SCAN supercell, relaxed in a fixed cell", "program": "dft", "known_error": "In 25 pure metals the vacancy's energy was 0.3 eV from the measured one on average and up to 1.1 eV off; no alloy or metallic compound was checked, and of magnetic compounds only two oxides, whose O vacancies were 0.3 and 0.9 eV too high."}, "notes": ["It is in a supercell of 92 atoms that repeats every 10.4 Å.", "In the compound the chemical potential of Al is at most its element's, and wherever it is lower, the vacancy costs less by as much.", "An element's sites are numbered in the order in which the structure lists them."], "values": {"formation_energy_with_its_atom_put_in_its_element_eV": 0.69, "the_same_with_no_atom_moved_eV": 0.71, "element_as": "fcc Al (space group Fm-3m)", "change_of_net_moment_muB": 0.0}, "structure": {"origin_choice": 2, "cell": {"a": 14.653}, "sites": [["La", "8a", 0.125, 0.125, 0.125], ["Ti", "16d", 0.5, 0.5, 0.5], ["Al", "16c", 0, 0, 0], ["Al", "48f", 0.4873, 0.125, 0.125], ["Al", "96g", 0.0589, 0.0589, 0.3262]], "relaxed_in": "r²SCAN", "starting_structure": "a measured one from the Crystallography Open Database"}, "ground_state": {"method": "r²SCAN", "program": "dft", "energy_above_hull_meV_per_atom": 0, "magnetic_order": "none"}, "notes_on_the_results": {"notes": ["Of the sites that DFT relaxed, the cheapest is Al1.", "Relaxing moves the nearest atoms: 12 Al by 0.01 Å outwards; 2 La by 0.02 Å inwards.", "A learned potential (PET-OMat) gave DFT its first guesses, and found no other low minimum by pushing the atoms around this vacancy. Also relaxed: Al3, 0.38 eV higher (its largest move is Al's 0.09 Å); Al2, 0.76 eV higher (its largest move is Al's 0.09 Å). That comparison is only on the relaxation's coarser k-points."]}, "run_times": {"this_property": ["The learned potential PET-OMat, relaxations of a supercell with a vacancy (91 atoms, 3 defect positions): 73 s on 16 vCPUs (AMD EPYC).", "r²SCAN relaxation in a fixed cell, 4 runs (18 k-points): from 26 s (92 atoms, 3 steps) to 53 s (91 atoms, 4 steps) on 16 vCPUs, summing to 2.9 min.", "r²SCAN single point, 11 runs: from 18 s (46 atoms, 192 k-points) to 94 s (91 atoms, 18 k-points, spin-polarised) on 16 vCPUs (AMD EPYC), summing to 9.3 min.", "r²SCAN single point (46 atoms, 36 k-points): 24 s on 4 vCPUs (AMD EPYC).", "Together these used 3.6 vCPU-hours.", "Its runs, timed or not, include those on the perfect crystal, but not any shared ones behind its element's energy."]}}